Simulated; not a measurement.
{"material": "amorphous Al₅₁Si₂₁Li₁₆Zn₁₂ oxide", "family": "silicate glasses and oxynitrides", "design": {"base": "Al", "second": "Si", "second_percent": 21, "third": "Li", "third_percent": 16, "fourth": "Zn", "fourth_percent": 12, "nitrogen": 0}, "nominal_atomic_percent": {"Al": 21.38, "Li": 6.71, "O": 58.07, "Si": 8.81, "Zn": 5.03}, "method": "One cell of this glass, which learned potentials quenched from the melt and DFT then relaxed. One cell's values scatter about the glass's. Springs kept the hot anions from pairing. So fast a quench leaves more disorder than a real glass has, and the composition may really crystallise or unmix. VASP then calculated the cells in r²SCAN+rVV10 at one k-point, without spin. A cell counts as relaxed if no force is over 0.15 eV/Å. A learned potential proposes how the ions follow a strain or a field, and directions in which it slides are pinned. That can leave one cell's modulus a fifth too high. The moduli are Voigt's averages, an upper bound. Neighbours are counted within 1.32 times the cation's usual distance to its three nearest anions, and their means are over the cations. The mean bond length averages each kind of bond's median. The formation energy is from the elements' crystals and molecules, whose runs had their own cutoff and k-meshes, with no correction. The electrons' responses are plain r²SCAN's. The spectrum is of independent electrons on a finer mesh, with the empty bands raised by HSE06's shift. Tauc's line is fitted where α is 30,000 to 200,000 per cm, and no gap is given where it ends well below the cells' lowest transitions. The index is at 633 nm, from ε∞ in a finite field, with that spectrum's dispersion.", "check_against_measurements": {"summary": "Against measurements on dense films and bulk glasses of oxides and oxynitrides, this method's mean error, and its root-mean-square error in a change, were: density 1% low and 5% (45 cases); Young's modulus 18% low and 21% (29 cases); index 1% high and 3% (34 cases); dielectric constant κ 3% low and 37% (76 cases); Tauc gap 13% low and 23% (31 cases, and 1 with no value). Over amorphous materials of all sorts, they were 1% high and 2% for 50 bond lengths, and 1% high and 13% for 53 coordination numbers. No formation energy or thermal conductivity was compared.", "properties": {"density": {"bar": "met", "least_change_taken_as_resolved": "12%"}, "Young's modulus": {"bar": "missed, with an error in a change of 21% (23% among films), against a bar of 11% and 64% for predicting no change", "least_change_taken_as_resolved": "26%"}, "refractive index": {"bar": "missed, with an error in a change of 4.1% among films, against a bar of 3.5% and 19% for predicting no change", "least_change_taken_as_resolved": "7%"}, "dielectric constant κ": {"bar": "missed, with an error in a change of 37% (45% among films), against a bar of 15% and 90% for predicting no change", "least_change_taken_as_resolved": "57%"}, "Tauc gap": {"bar": "missed, with an error in a change of 23%, against a bar of 9% and 39% for predicting no change", "least_change_taken_as_resolved": "26%"}, "mean bond length": {"bar": "missed, with an error in a change of 2.7% among films, against a bar of 2% and 22% for predicting no change", "least_change_taken_as_resolved": "4%"}, "mean coordination number": {"bar": "missed, with an error in a change of 13% (15% among films), against a bar of 10% and 69% for predicting no change", "least_change_taken_as_resolved": "17%"}}}, "atoms_in_the_cell": {"Al": 22, "Li": 6, "O": 59, "Si": 9, "Zn": 5}, "density_g_per_cm3": 3.04, "youngs_modulus_gpa": 106.092, "mean_coordination": 4.238, "mean_bond_length_angstrom": 1.813, "formation_energy_ev_per_atom": -2.902, "bulk_modulus_gpa": 74.14, "shear_modulus_gpa": 42.05, "failures": [], "structure_from_the_learned_potential": {"cubic_cell_side_angstrom": 10.591, "positions_angstrom": {"Al": [[8.573, 4.262, 3.56], [4.637, 2.273, 1.103], [9.899, 3.699, 6.554], [8.957, 2.051, 8.616], [6.05, 5.805, 3.284], [7.599, 5.763, 0.607], [0.348, 5.447, 4.619], [2.374, 10.412, 0.217], [9.681, 0.587, 0.311], [3.077, 1.124, 8.169], [4.997, 5.468, 7.924], [2.93, 1.463, 2.756], [4.875, 2.954, 4.471], [7.603, 3.095, 0.555], [9.812, 0.489, 6.181], [0.549, 3.111, 2.293], [2.648, 4.529, 5.907], [9.278, 9.277, 8.487], [4.453, 9.183, 9.812], [7.227, 8.805, 0.796], [2.339, 7.521, 1.426], [4.501, 5.465, 0.56]], "Li": [[3.383, 6.339, 3.555], [3.394, 9.307, 4.372], [10.439, 4.555, 9.75], [6.798, 0.599, 9.746], [8.036, 6.483, 5.698], [6.867, 9.625, 6.102]], "O": [[7.001, 4.421, 10.15], [8.58, 3.123, 5.046], [0.67, 7.276, 1.063], [3.846, 3.71, 0.366], [4.433, 5.967, 9.492], [10.332, 4.345, 3.295], [6.274, 1.924, 0.683], [7.052, 7.388, 10.116], [7.459, 8.315, 4.744], [8.539, 7.537, 1.468], [5.228, 4.531, 4.028], [9.782, 8.212, 9.701], [3.518, 5.521, 7.038], [10.347, 9.58, 7.028], [7.272, 1.748, 3.359], [8.327, 10.246, 0.95], [6.475, 9.117, 2.432], [1.121, 3.364, 0.679], [1.908, 8.223, 7.979], [3.3, 6.119, 1.584], [3.151, 8.776, 0.47], [2.072, 5.584, 4.658], [10.458, 9.433, 3.342], [3.491, 2.978, 5.543], [7.698, 8.773, 7.871], [6.601, 6.357, 7.685], [9.004, 2.273, 10.461], [0.708, 10.572, 0.316], [1.067, 3.716, 6.216], [6.155, 2.219, 5.65], [9.66, 5.313, 5.832], [2.272, 8.04, 3.117], [3.286, 1.12, 1.064], [0.233, 0.928, 4.832], [10.322, 1.434, 2.284], [4.555, 2.087, 2.945], [9.199, 0.302, 9.104], [7.734, 5.785, 3.86], [1.599, 8.818, 5.374], [1.768, 5.001, 9.461], [9.938, 1.915, 7.118], [5.203, 9.734, 4.741], [5.109, 8.339, 8.425], [5.931, 9.732, 10.536], [8.041, 4.112, 1.889], [3.345, 10.469, 9.336], [2.076, 0.253, 6.962], [9.232, 3.883, 8.225], [1.882, 2.694, 3.326], [7.225, 1.854, 8.158], [10.481, 7.095, 4.07], [5.198, 7.248, 3.784], [5.805, 3.946, 7.588], [2.054, 0.079, 3.25], [4.692, 1.455, 7.684], [8.156, 0.47, 5.62], [6.005, 5.821, 1.497], [2.39, 2.446, 9.07], [9.303, 5.759, 10.557]], "Si": [[5.927, 2.359, 7.354], [9.849, 7.233, 0.365], [6.611, 7.775, 8.568], [2.272, 3.634, 10.152], [7.608, 1.802, 4.891], [0.941, 8.312, 3.961], [0.436, 0.369, 3.306], [6.038, 8.634, 3.956], [1.455, 9.311, 6.933]], "Zn": [[7.6, 4.768, 8.371], [6.933, 0.446, 2.089], [8.684, 7.613, 3.427], [2.498, 6.484, 8.503], [1.732, 2.084, 5.371]]}}, "structure_relaxed_by_dft": {"cubic_cell_side_angstrom": 10.565, "positions_angstrom": {"Al": [[8.534, 4.25, 3.563], [4.631, 2.26, 1.087], [9.872, 3.693, 6.545], [8.959, 2.042, 8.601], [6.015, 5.8, 3.305], [7.579, 5.749, 0.639], [0.346, 5.422, 4.636], [2.367, 10.369, 0.211], [9.662, 0.591, 0.337], [3.065, 1.131, 8.139], [5.0, 5.45, 7.889], [2.916, 1.461, 2.73], [4.857, 2.927, 4.464], [7.588, 3.096, 0.554], [9.787, 0.485, 6.166], [0.533, 3.116, 2.284], [2.654, 4.506, 5.868], [9.274, 9.253, 8.472], [4.427, 9.153, 9.751], [7.19, 8.781, 0.793], [2.333, 7.48, 1.408], [4.505, 5.452, 0.549]], "Li": [[3.364, 6.343, 3.545], [3.379, 9.283, 4.341], [10.423, 4.529, 9.722], [6.799, 0.59, 9.726], [7.999, 6.471, 5.723], [6.845, 9.607, 6.121]], "O": [[6.965, 4.421, 10.137], [8.559, 3.126, 5.067], [0.656, 7.241, 1.091], [3.848, 3.701, 0.351], [4.442, 5.966, 9.458], [10.292, 4.332, 3.304], [6.27, 1.915, 0.682], [7.024, 7.373, 10.089], [7.441, 8.308, 4.744], [8.498, 7.494, 1.463], [5.201, 4.514, 4.04], [9.771, 8.171, 9.671], [3.519, 5.496, 7.007], [10.328, 9.555, 7.009], [7.275, 1.769, 3.353], [8.295, 10.215, 0.941], [6.441, 9.103, 2.427], [1.123, 3.36, 0.675], [1.922, 8.208, 7.938], [3.288, 6.078, 1.572], [3.138, 8.73, 0.441], [2.07, 5.586, 4.647], [10.427, 9.394, 3.295], [3.478, 2.937, 5.538], [7.691, 8.768, 7.855], [6.605, 6.346, 7.655], [8.985, 2.269, 10.444], [0.706, 10.53, 0.36], [1.051, 3.719, 6.148], [6.136, 2.207, 5.642], [9.627, 5.322, 5.852], [2.278, 8.023, 3.09], [3.284, 1.106, 1.042], [0.201, 0.908, 4.798], [10.269, 1.437, 2.257], [4.543, 2.08, 2.928], [9.221, 0.302, 9.091], [7.696, 5.77, 3.874], [1.59, 8.808, 5.338], [1.773, 5.015, 9.442], [9.94, 1.908, 7.103], [5.193, 9.747, 4.746], [5.097, 8.334, 8.355], [5.898, 9.698, 10.493], [8.015, 4.126, 1.883], [3.303, 10.428, 9.287], [2.069, 0.275, 6.916], [9.222, 3.866, 8.219], [1.86, 2.677, 3.316], [7.231, 1.829, 8.139], [10.455, 7.064, 4.063], [5.171, 7.244, 3.807], [5.818, 3.935, 7.571], [2.045, 0.077, 3.232], [4.692, 1.449, 7.695], [8.128, 0.467, 5.623], [5.983, 5.826, 1.516], [2.381, 2.454, 9.033], [9.271, 5.727, 10.524]], "Si": [[5.928, 2.347, 7.347], [9.819, 7.2, 0.369], [6.596, 7.766, 8.538], [2.276, 3.64, 10.123], [7.593, 1.802, 4.894], [0.937, 8.28, 3.928], [0.421, 0.363, 3.269], [6.017, 8.632, 3.96], [1.454, 9.296, 6.896]], "Zn": [[7.619, 4.792, 8.379], [6.908, 0.455, 2.095], [8.664, 7.59, 3.429], [2.517, 6.483, 8.471], [1.714, 2.04, 5.373]]}}, "run_times": ["melt and quench on the learned potential PET-MAD-S 1.6 (with VASP's single points, to correct its pressure), 6 runs (97 to 101 atoms): 9,764 to 11,131 s each on 4 vCPUs (AMD EPYC).", "r²SCAN+rVV10 relaxation in VASP, 6 runs (97 to 101 atoms): 378 to 949 s each on 16 vCPUs (AMD EPYC, Intel Xeon).", "r²SCAN response to a field in VASP, 4 runs (97 to 101 atoms): 651 to 940 s each on 16 vCPUs (AMD EPYC, Intel Xeon).", "r²SCAN+rVV10 force constants in VASP, 4 runs (97 to 101 atoms): 861 to 1,508 s each on 16 vCPUs (AMD EPYC).", "r²SCAN+rVV10 elastic constants in VASP, 6 runs (97 to 101 atoms): 1,236 to 2,686 s each on 16 vCPUs (AMD EPYC).", "HSE06 levels in VASP, 4 runs (97 to 101 atoms): 100 to 163 s each on 16 vCPUs (AMD EPYC).", "r²SCAN optical spectrum in VASP, 4 runs (97 to 101 atoms): 306 to 651 s each on 16 vCPUs (AMD EPYC, Intel Xeon)."]}